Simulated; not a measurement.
{"formula": "Mn2C", "space_group": "Pnnm", "property": "orbital make-up of the electronic states", "method": {"name": "r²SCAN, with Löwdin's projections of the states", "program": "our DFT code", "known_error": "In our tests on 61 crystals, our DFT code and VASP agreed within 0.05 eV on a centre and 1 point on a share nine times in ten, but another choice of orbitals often changes a share by 10 to 60% of itself, and typically moves a centre by 0.1 eV, or by 0.3 for an early metal's d and 0.7 for a metal's p."}, "notes": ["Our DFT code projects the states on free atoms' orbitals, made orthogonal by Löwdin's method, and our own script averages over energy, so counts and shares are approximate.", "A shell's centre is the mean energy of the middle 80% of its filled states, over all its element's atoms, and its marks are the means around their 10% and 90% points. Its count includes its share of the bonds, so a formally empty shell has one too.", "Energies are from the Fermi level, and states are counted down to −12 eV, or −17 for C 2p. A shell may have gaps between its marks, so its centre is a mean and needn't be a level. Weight in a distant band can pull a mark far out, and the centre too.", "Densities of states are of both spins, and are converged to about 5%, except beside narrow peaks and in dips. Those at the Fermi level are averaged over about 0.1 eV, so beside a steep edge they take in its tail.", "The rest of the states lies in shells that aren't named, such as most elements' outer s, or in no orbital, as between the atoms. Most metals' empty p shells aren't projected on, so their neighbours' counts and shares take in part of that weight.", "The remaining notes are on the crystal's structure and ground state.", "r²SCAN can give a metal moments that are too large, or that the real one lacks, and can choose the wrong order."], "structure": {"cell": {"a": 4.606, "b": 4.713, "c": 2.92}, "sites": [["Mn", "4g", 0.287, 0.3119, 0], ["C", "2a", 0, 0, 0]], "relaxed_in": "r²SCAN", "starting_structure": "a calculated one, made by putting other elements into a structure from the Materials Project or the Crystallography Open Database and relaxing it with the learned potential PET-OMat"}, "values": {"filled_shells": {"Mn 3d": {"electrons_per_atom": 5.6, "centre_eV": -2.56, "lower_mark_eV": -5.4, "upper_mark_eV": -0.9}, "C 2p": {"electrons_per_atom": 3.5, "centre_eV": -5.16, "lower_mark_eV": -6.7, "upper_mark_eV": -3.2}}, "states_at_the_fermi_level_per_eV_per_atom": 0.45, "mean_states_per_eV_per_atom_in_ranges_from_the_fermi_level": {"−1.5 to 0 eV": 0.84, "−0.3 to 0 eV": 0.46, "0 to 0.3 eV": 0.43, "0 to 1.5 eV": 0.5}, "shares_at_the_fermi_level_percent": {"Mn 3d": 81, "C 2p": 8, "the rest": 10}, "states_at_the_fermi_level_per_eV_per_atom_of_its_element": {"Mn 3d": 0.55, "C 2p": 0.11}}, "ground_state": {"method": "r²SCAN", "program": "our DFT code", "energy_above_hull_meV_per_atom": 0, "magnetic_order": "ferromagnetic"}, "notes_on_the_results": {"notes": ["Within 1.5 eV of the Fermi level the density of states, per eV and atom and averaged over about 0.1 eV, is highest (2.07) at −1.45 eV. It stays above half of that from −1.88 to −1.07 eV, which reaches beyond those 1.5 eV. Within 1.5 eV of the Fermi level it is lowest (0.35) at +0.40 eV."]}, "run_times": {"this_property": ["Our DFT code, r²SCAN single point with density of states (6 atoms, 768 k-points, 4,312-point k-mesh for the density of states, spin-polarised): 31 s on 16 vCPUs (AMD EPYC)."]}}